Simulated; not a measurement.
{"material": "amorphous SiO₂/largely crystalline HfO₂ with an oxide layer of 50% Sc and 50% Te", "family": "dipole layers between amorphous silica and largely crystalline hafnia", "design": {"dopant": "Sc", "codopant": "Te", "share": 50}, "added_cations_1e14_per_cm2": {"Sc": 3.63, "Te": 3.63}, "method": "Learned potentials made this structure. NEP89 quenched the two films, and PET-MAD relaxed them, and then, with every mass set to 25 u, melted the middle of the stack at 5000 K, held it at 3200 K for 4.5 ps, cooled it to 1400 K in 9 ps and then to 100 K, and relaxed it. r²SCAN at 500 eV (PAW, Γ point, dipole correction) then relaxed it for up to 12 steps, towards 0.12 eV/Å. Atoms tagged 0 stayed where the potentials put them, and those tagged 2 moved as one body. The undoped stacks' and crystalline oxides' values were calculated beforehand in the DFT code, with the same PAW files. A threshold shift is the vacuum step of a blank, which is the same stack with a layer of HfO₂, less this stack's.", "check_against_measurements": "This method missed its check: for six elements, differences between mean shifts were 0.32 V off, where 0.25 was allowed and predicting no change gives 0.44. That supports a large change's direction, and not its size. The other quantities are unchecked. Measured with Sc alone, in other stacks: −0.05 V for a whole film of its oxide, with fixed charge taken out (Adachi et al., ECS Transactions 11(4), 157, 2007). No measured shift was compared for Te.", "limits": "There is no silicon channel, gate metal or fixed charge, and the layer was put at the interface by hand. The potentials have no explicit long-range electrostatics. PET-MAD's energies favour large dipoles more than r²SCAN's do, so it probably exaggerates differences between layers. The slab's free faces can set its gap. The melt's height is fixed by an assumed volume for each oxide, which the added thickness mostly repeats.", "note": "This is one small glass. Its step scatters from glass to glass by 0.6 to 1.2 V, depending on the layer, so only the mean of many is a prediction. A state's shares are as the DFT code divides it among the atoms, and another division would give other shares.", "zero_of_the_shifts": "The blank only adds HfO₂ to HfO₂, which should shift nothing, yet its vacuum step lies 0.26 ± 0.05 V from that of the stack with no layer, for an unknown cause. So the zero of these shifts is unsure by about that much, and those from the blank were mostly more negative than the measured ones.", "threshold_shift_of_all_cells_V": {"mean": -0.511, "standard_error": 0.065, "cells": 126, "mean_from_the_stack_with_no_layer": -0.248}, "r2SCAN": {"vacuum_step_hafnia_less_silica_eV": -0.036, "slab_gap_eV": 2.725, "highest_filled_state_shares": {"O": 0.96, "Si": 0.0, "Hf": 0.04, "Te": 0.0, "Sc": 0.0}, "lowest_empty_state_shares": {"O": 0.43, "Si": 0.0, "Hf": 0.06, "Te": 0.43, "Sc": 0.08}, "threshold_shift_V": -1.654, "largest_force_left_eV_per_angstrom": 0.081, "dopants": {"Sc": {"effective_coordination_number": 4.63, "oxygen_bond_angstrom": 2.055, "share_of_its_oxygens_on_Si": 0.44, "share_of_its_oxygens_on_Hf": 0.38}, "Te": {"effective_coordination_number": 3.24, "oxygen_bond_angstrom": 1.921, "share_of_its_oxygens_on_Si": 0.21, "share_of_its_oxygens_on_Hf": 0.64}}, "Si_O_Si_bridges": 42, "oxygens_on_one_Si": 12, "O_O_bonds": 0}, "structure_from_the_learned_potentials": {"cell_angstrom": [10.5, 10.5, 29.0], "elements": "O O O O O O O O O Si O O Si Si O Si Si Si O O O O O O O Si O O O O O Si O O O O O O O O O O Si Si Si O Si O O O Si O O O Si Si O O Si Si Si O Si O Si Si O O Si O Si Si O Hf O O O O O O O Hf Hf O O O Hf Hf O Hf O O O Hf Hf O Hf O O O Hf O O O O O O Hf O O O O Hf O O Hf O Hf Hf O O O O Hf O Hf O O O O O Hf O Hf Hf O Hf Hf O Hf O Hf O O O O Te O Sc O Te Sc O O Sc O O O O O O O O Te Sc Te", "tags": "1001000100101011101011011101100011011110001100100000001011101111101100002221211212211121211222111111121212112122211111221221121112222212212221221111111111111111111111", "positions_angstrom": [[9.995, 4.182, 11.699], [7.977, 2.748, 6.686], [0.426, 9.484, 7.268], [4.406, 9.042, 12.96], [2.584, 2.646, 5.558], [4.185, 0.449, 6.02], [9.515, 9.741, 5.082], [1.726, 5.674, 9.844], [2.039, 4.202, 7.585], [7.746, 1.691, 7.882], [9.496, 8.535, 14.266], [6.371, 1.012, 7.425], [2.252, 1.067, 9.321], [0.568, 9.525, 5.642], [5.728, 4.298, 13.293], [5.209, 4.637, 9.34], [1.499, 6.934, 10.945], [9.56, 9.828, 8.056], [6.225, 0.341, 17.582], [1.297, 8.131, 5.144], [8.668, 6.008, 9.959], [5.775, 0.406, 10.035], [8.597, 4.931, 5.444], [9.276, 10.38, 16.347], [7.497, 2.22, 9.384], [1.922, 5.402, 14.342], [0.085, 3.268, 6.056], [7.852, 5.661, 12.3], [5.483, 5.23, 10.83], [8.351, 9.051, 7.301], [9.152, 0.88, 7.886], [5.559, 10.349, 6.678], [0.879, 10.464, 14.309], [1.284, 8.334, 10.177], [2.138, 6.81, 7.32], [0.874, 0.424, 9.909], [9.458, 9.304, 9.575], [6.223, 2.417, 11.648], [0.352, 5.033, 14.683], [9.245, 4.48, 8.028], [2.243, 1.184, 7.711], [7.773, 6.522, 7.396], [9.264, 5.617, 11.42], [4.368, 7.913, 11.839], [9.147, 3.828, 6.52], [1.614, 5.299, 5.262], [6.063, 1.994, 10.114], [8.038, 7.598, 5.059], [1.598, 0.23, 5.309], [6.657, 4.666, 8.655], [1.607, 3.85, 6.066], [4.051, 5.562, 8.578], [10.165, 6.702, 6.424], [6.602, 9.758, 5.538], [5.368, 2.716, 12.988], [1.216, 6.734, 5.985], [10.393, 9.675, 12.028], [4.911, 8.397, 10.382], [4.812, 9.738, 9.458], [2.69, 1.112, 6.141], [6.218, 5.453, 12.261], [2.934, 7.181, 11.669], [0.269, 9.552, 10.48], [3.353, 10.406, 9.636], [10.038, 9.894, 13.579], [8.066, 5.465, 8.576], [4.95, 3.021, 9.448], [8.238, 3.177, 14.198], [8.619, 6.443, 6.023], [5.19, 9.317, 7.91], [2.451, 5.576, 8.333], [8.099, 9.102, 5.689], [5.498, 3.964, 22.124], [4.029, 7.465, 23.511], [2.733, 2.218, 23.886], [7.25, 3.493, 18.013], [5.175, 9.215, 23.937], [7.134, 5.739, 20.135], [7.183, 6.876, 15.586], [8.028, 3.966, 21.934], [5.742, 1.565, 14.048], [6.615, 5.715, 22.415], [1.364, 2.218, 22.411], [1.637, 9.18, 20.064], [4.271, 0.742, 19.213], [4.998, 2.336, 16.462], [1.366, 9.217, 22.409], [2.977, 7.413, 19.836], [10.426, 2.215, 23.938], [2.267, 0.662, 19.571], [3.687, 8.334, 18.083], [2.734, 9.22, 23.884], [2.732, 5.721, 23.885], [4.028, 0.465, 23.514], [7.986, 4.022, 19.768], [6.438, 7.756, 18.062], [0.852, 0.61, 16.422], [3.742, 2.591, 12.75], [6.779, 9.503, 15.155], [1.753, 4.271, 17.977], [8.453, 8.586, 15.919], [2.779, 7.467, 21.927], [6.804, 9.158, 20.194], [5.173, 5.714, 23.936], [1.609, 5.769, 20.351], [7.983, 5.718, 23.89], [6.725, 2.433, 20.254], [5.422, 0.485, 15.707], [0.248, 3.967, 22.125], [10.178, 2.222, 15.633], [0.25, 7.467, 22.124], [10.427, 9.216, 23.937], [9.279, 7.466, 23.517], [9.722, 4.927, 19.092], [2.594, 1.562, 15.182], [3.164, 3.08, 16.692], [4.099, 5.799, 19.622], [0.212, 8.864, 18.569], [4.027, 3.964, 23.515], [8.029, 0.466, 21.932], [9.544, 8.621, 20.082], [7.985, 2.218, 23.891], [8.03, 7.465, 21.932], [5.196, 9.415, 18.948], [1.738, 2.394, 20.274], [6.616, 2.217, 22.416], [4.23, 8.84, 20.476], [1.339, 7.016, 18.137], [4.622, 6.846, 15.942], [2.778, 0.467, 21.928], [5.5, 0.467, 22.124], [9.281, 0.465, 23.515], [0.25, 0.466, 22.12], [1.364, 5.718, 22.411], [2.83, 4.266, 19.875], [5.175, 2.215, 23.941], [6.616, 9.216, 22.414], [5.753, 2.168, 18.485], [5.502, 7.465, 22.123], [9.278, 3.966, 23.518], [7.984, 9.219, 23.889], [7.939, 7.653, 19.748], [2.776, 3.967, 21.93], [10.426, 5.717, 23.939], [8.915, 0.611, 13.67], [1.088, 2.316, 12.843], [8.377, 1.609, 15.252], [2.124, 4.984, 12.771], [1.6, 3.733, 11.378], [2.832, 4.427, 15.313], [2.486, 1.123, 13.334], [10.107, 3.534, 13.748], [0.417, 0.339, 18.489], [1.212, 9.175, 16.659], [2.799, 8.059, 16.268], [4.136, 9.504, 15.55], [5.495, 6.897, 12.664], [2.35, 2.468, 10.085], [2.301, 1.492, 17.582], [4.132, 3.399, 18.527], [0.043, 6.652, 11.667], [2.228, 6.928, 14.752], [9.11, 7.744, 17.68], [0.297, 5.458, 17.622], [5.39, 8.169, 14.478], [6.051, 6.23, 16.983]]}, "structure_after_r2SCAN": {"cell_angstrom": [10.5, 10.5, 29.0], "elements": "O O O O O O O O O Si O O Si Si O Si Si Si O O O O O O O Si O O O O O Si O O O O O O O O O O Si Si Si O Si O O O Si O O O Si Si O O Si Si Si O Si O Si Si O O Si O Si Si O Hf O O O O O O O Hf Hf O O O Hf Hf O Hf O O O Hf Hf O Hf O O O Hf O O O O O O Hf O O O O Hf O O Hf O Hf Hf O O O O Hf O Hf O O O O O Hf O Hf Hf O Hf Hf O Hf O Hf O O O O Te O Sc O Te Sc O O Sc O O O O O O O O Te Sc Te", "tags": "1001000100101011101011011101100011011110001100100000001011101111101100002221211212211121211222111111121212112122211111221221121112222212212221221111111111111111111111", "positions_angstrom": [[9.941, 4.226, 11.655], [7.977, 2.748, 6.686], [0.426, 9.484, 7.268], [4.304, 9.078, 12.913], [2.584, 2.646, 5.558], [4.185, 0.449, 6.02], [9.515, 9.741, 5.082], [1.695, 5.685, 9.825], [2.039, 4.202, 7.585], [7.746, 1.691, 7.882], [9.363, 8.587, 14.264], [6.371, 1.012, 7.425], [2.237, 1.071, 9.322], [0.568, 9.525, 5.642], [5.653, 4.339, 13.267], [5.208, 4.643, 9.338], [1.481, 6.932, 10.957], [9.56, 9.828, 8.056], [6.05, 0.467, 17.587], [1.297, 8.131, 5.144], [8.646, 6.046, 9.943], [5.771, 0.41, 10.024], [8.597, 4.931, 5.444], [9.108, 10.483, 16.305], [7.487, 2.221, 9.385], [1.826, 5.502, 14.332], [0.085, 3.268, 6.056], [7.809, 5.714, 12.287], [5.469, 5.255, 10.817], [8.351, 9.051, 7.301], [9.152, 0.88, 7.886], [5.559, 10.349, 6.678], [0.751, 10.538, 14.299], [1.292, 8.351, 10.212], [2.138, 6.81, 7.32], [0.858, 0.417, 9.896], [9.456, 9.288, 9.566], [6.149, 2.428, 11.643], [0.271, 5.096, 14.703], [9.245, 4.48, 8.028], [2.243, 1.184, 7.711], [7.773, 6.522, 7.396], [9.221, 5.664, 11.412], [4.339, 7.928, 11.816], [9.147, 3.828, 6.52], [1.614, 5.299, 5.262], [6.045, 2.0, 10.108], [8.038, 7.598, 5.059], [1.598, 0.23, 5.309], [6.657, 4.666, 8.655], [1.607, 3.85, 6.066], [4.051, 5.562, 8.578], [10.165, 6.702, 6.424], [6.602, 9.758, 5.538], [5.28, 2.76, 12.97], [1.216, 6.734, 5.985], [10.344, 9.687, 12.026], [4.897, 8.404, 10.364], [4.8, 9.747, 9.453], [2.69, 1.112, 6.141], [6.176, 5.498, 12.259], [2.941, 7.136, 11.637], [0.252, 9.553, 10.489], [3.346, 10.421, 9.634], [9.93, 9.929, 13.563], [8.066, 5.465, 8.576], [4.94, 3.027, 9.425], [8.154, 3.214, 14.044], [8.619, 6.443, 6.023], [5.19, 9.317, 7.91], [2.451, 5.576, 8.333], [8.099, 9.102, 5.689], [5.296, 4.12, 22.112], [3.826, 7.62, 23.499], [2.53, 2.374, 23.874], [7.063, 3.669, 18.008], [4.972, 9.37, 23.925], [6.953, 5.878, 20.111], [6.995, 6.979, 15.602], [7.825, 4.122, 21.922], [5.662, 1.634, 14.053], [6.412, 5.87, 22.402], [1.161, 2.373, 22.399], [1.426, 9.321, 20.054], [4.104, 0.913, 19.217], [4.829, 2.444, 16.443], [1.163, 9.372, 22.397], [2.784, 7.573, 19.831], [10.224, 2.37, 23.926], [2.113, 0.799, 19.587], [3.49, 8.505, 18.07], [2.531, 9.375, 23.872], [2.529, 5.876, 23.873], [3.826, 0.62, 23.502], [7.807, 4.165, 19.771], [6.242, 7.882, 18.058], [0.688, 0.739, 16.43], [3.653, 2.626, 12.739], [6.615, 9.603, 15.165], [1.565, 4.419, 17.947], [8.29, 8.682, 15.906], [2.576, 7.622, 21.914], [6.598, 9.296, 20.19], [4.97, 5.87, 23.924], [1.422, 5.915, 20.327], [7.78, 5.873, 23.878], [6.524, 2.59, 20.241], [5.262, 0.586, 15.723], [0.046, 4.123, 22.112], [10.031, 2.3, 15.546], [0.047, 7.622, 22.112], [10.224, 9.372, 23.925], [9.076, 7.622, 23.504], [9.538, 5.085, 19.079], [2.427, 1.693, 15.158], [3.013, 3.213, 16.696], [3.9, 5.963, 19.586], [0.008, 9.03, 18.578], [3.824, 4.119, 23.502], [7.826, 0.622, 21.92], [9.328, 8.817, 20.078], [7.782, 2.374, 23.879], [7.827, 7.621, 21.92], [5.004, 9.567, 18.952], [1.576, 2.535, 20.252], [6.413, 2.372, 22.404], [4.009, 9.026, 20.472], [1.132, 7.158, 18.122], [4.444, 6.984, 15.969], [2.575, 0.622, 21.916], [5.298, 0.622, 22.112], [9.078, 0.62, 23.503], [0.047, 0.622, 22.108], [1.161, 5.873, 22.398], [2.644, 4.42, 19.866], [4.972, 2.371, 23.929], [6.414, 9.371, 22.402], [5.589, 2.324, 18.47], [5.3, 7.621, 22.111], [9.076, 4.121, 23.506], [7.781, 9.374, 23.877], [7.746, 7.806, 19.76], [2.573, 4.122, 21.918], [10.223, 5.872, 23.927], [8.78, 0.623, 13.6], [0.994, 2.357, 12.788], [8.243, 1.674, 15.129], [1.978, 5.04, 12.757], [1.532, 3.763, 11.348], [2.769, 4.562, 15.289], [2.359, 1.178, 13.345], [10.048, 3.607, 13.728], [0.221, 0.503, 18.471], [1.052, 9.316, 16.667], [2.627, 8.192, 16.253], [3.966, 9.623, 15.496], [5.459, 6.942, 12.656], [2.316, 2.476, 10.081], [2.144, 1.621, 17.574], [3.969, 3.562, 18.506], [-0.0, 6.696, 11.648], [2.094, 7.048, 14.698], [8.922, 7.885, 17.678], [0.109, 5.603, 17.622], [5.236, 8.26, 14.489], [5.86, 6.351, 17.004]]}, "run_times": ["melt and quench of 2 cells with the learned potential PET-MAD, 64 runs (166 atoms): 2,055 to 4,814 s each on 4 vCPUs (AMD EPYC, Intel Xeon).", "r²SCAN relaxation, 128 runs (166 atoms): 116 to 928 s each on 16 vCPUs (AMD EPYC, Intel Xeon).", "HSE06 single point, 4 runs (166 atoms): 445 to 542 s each on 16 vCPUs (AMD EPYC)."]}